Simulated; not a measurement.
{"formula": "Ba6AgAu2N", "space_group": "R3", "property": "plasma frequency and Fermi velocity", "method": {"name": "r²SCAN", "program": "The DFT code and BoltzTraP2 26.3.1", "known_error": "In our tests on 28 metals, its plasma frequencies missed the measured ones by 13% in the median and were mostly too high, most of all in the magnets Fe and FeSn, at 1.7 and 2.6 times the measured."}, "notes": ["BoltzTraP2 interpolated the bands from 5727 irreducible k-points. The sums over the Fermi surface are at 300 K, without spin–orbit coupling. The plasma frequency is Drude's, unscreened. All electrons are taken to have one mean free path λ, which isn't calculated. Correlations that make electrons heavier are left out."], "values": {"plasma_frequency_eV": 1.19, "rms_fermi_velocity_1e5_m_per_s": 1.86, "resistivity_times_mean_free_path_1e-16_ohm_m2": 69.4, "lowest_plasma_frequency_eV": 1.08, "highest_plasma_frequency_eV": 1.4, "resistivity_times_mean_free_path_along_best_axis_1e-16_ohm_m2": 53.7, "resistivity_times_mean_free_path_along_worst_axis_1e-16_ohm_m2": 81.3}, "structure": {"cell": {"a": 7.893, "c": 22.071}, "sites": [["Ba", "9b", 0.0074, 0.7174, 0], ["Ba", "9b", 0.0492, 0.3717, 0.5154], ["Ag", "3a", 0, 0, 0.4241], ["Au", "3a", 0, 0, 0.1102], ["Au", "3a", 0, 0, 0.5942], ["N", "3a", 0, 0, 0.9204]], "relaxed_in": "r²SCAN", "starting_structure": "a calculated one from the Alexandria database"}, "ground_state": {"method": "r²SCAN", "program": "dft", "energy_above_hull_meV_per_atom": 88, "magnetic_order": "none"}, "notes_on_the_results": {"notes": ["The plasma frequency is 1.08 eV in the ab plane and 1.40 along c, with a root mean square of 1.19. On their own k-mesh, these sums have 0.62 states per eV and atom at the Fermi level.", "The resistivity times λ is 81.3 × 10⁻¹⁶ Ω m² in the ab plane and 53.7 along c, with a harmonic mean of 69.4."]}, "run_times": {"this_property": ["r²SCAN single point with band energies, 13 runs (10 atoms, 5×5×5 k-mesh): from 14 s (bands at 40 k-points) to 2.6 min (bands at 1,909 k-points) on 16 vCPUs, summing to 15 min.", "BoltzTraP2, band interpolation and Boltzmann transport, 5 runs (10 atoms, 5 bands): from 2 s (40 irreducible k-points) to 21 s (2,036 irreducible k-points) on 4 vCPUs (AMD EPYC), summing to 33 s.", "BoltzTraP2, band interpolation and Boltzmann transport (10 atoms, 5 bands, 5,727 irreducible k-points): 83 s on 32 vCPUs (Intel Xeon).", "Together these used 4.8 vCPU-hours."]}}